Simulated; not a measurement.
{"property": "capture of carriers at a defect's level", "host": "monoclinic HfO₂", "formula": "HfO2", "space_group": "P2_1/c", "defect": "Ba on a site of Hf next to an interstitial Cu", "symbol": "Ba_Hf–Cu_i", "level": "(-1/-2)", "method": "Every value is calculated by DFT, and not measured, in our plane-wave PAW DFT code. Each is under its method's name: the screened hybrid HSE06; DD-r²SCAN, which is r²SCAN with a share of 1/ε∞ = 0.22 of unscreened exact exchange; the middle-range hybrid HISS; or plain r²SCAN, whose gap is too narrow. The cell has 144 sites, on r²SCAN's lattice, with one mean-value k-point and smooth cutoffs centred on 510 eV (HSE06 and HISS) and 540 eV (DD-r²SCAN and r²SCAN). Each charge's start came from a search of many sites, shapes and spins in r²SCAN and HSE06, on an earlier build. HSE06 relaxed those starts. To find two states that a downhill path joins, one charge's structure is then given the other charge and relaxed. Each method relaxed both states at those spins, and followed each along the line through the minima, with closed shells kept unpolarised. Lower electronic states were searched for at both minima's structures, and not at the other points. The points take a looser SCF tolerance than the default, which moved a test's energy by under 0.2 meV. Where the carrier leaves its orbital on the defect, the difference of the two curves is extended as a straight line. Levels have Kumagai and Oba's correction (Phys. Rev. B 89, 195205), and count from that method's own band edges. The ions beyond the cell are added, as a second vibration that a point charge displaces, to the relaxation energies, Huang–Rhys factors, light, barriers and cross-sections. Cross-sections follow Alkauskas, Yan and Van de Walle (Phys. Rev. B 90, 075202), on each method's anharmonic curves. All take HSE06's electron–phonon coupling with the bands within 26 meV of the edge, uncorrected for the cell's charge, and a point charge's Sommerfeld factor at HSE06's harmonic mean mass. That analysis is by our own code. There is no spin–orbit coupling, dispersion term, vibrational entropy or narrowing of the gap by vibrations.", "lab_check": {"result": "This kind missed most of the marks that were set before it was compared with measurements. Only its levels passed. The figures are HSE06's, mostly for Si, Ge and GaN, and no gate oxide or silicon nitride was checked.", "levels": "Passed in HSE06 and DD-r²SCAN, and missed in the other two. 55 of 57 were found, and missed by 0.13 eV on average (10% of the gap), and by up to 0.67. DD-r²SCAN's missed by 0.13, HISS's by 0.18 and r²SCAN's by 0.28. Differences within a host missed by 0.14 eV, which is 90% of their mean size, though those over 0.2 eV had the right sign in 93% of pairs. The only three in oxides (Ga₂O₃ and ZnO) were all about 0.4 eV too shallow (34 to 71% of their depth). HSE06's gaps of GaN and AlN are 8% too narrow, and the other hybrids' 5 to 16% too wide. Oxides' gaps may be further off.", "relaxation_energies": "Missed. 20 were too large by 0.17 eV on average (53% of the measured mean), as an offset and not a factor, and the other hybrids' were larger still. In GaN about 0.07 eV of that comes from how the measured ones are defined. Changes within a host were good to 28%, and those over 0.1 eV had the right sign in 96% of pairs. Ten phonon energies were 37% too low, largely as they leave out the ions beyond the cell.", "light": "Missed. All 16 energies were too low, by 0.45 eV on average (17%; DD-r²SCAN's missed by 12% and HISS's by 11%) and by up to 1.3 in ZnO, though changes over 0.2 eV within a host all had the right sign. Ten widths in GaN were within 11% on average, but their order was unreliable.", "cross_sections": "Missed badly. 30 of 44 got a value. The 16 that release under three times their relaxation energy were off by a median factor of 10, and by up to 10⁵. The other 14 were off by a median factor of about 6,000, and by up to 10¹⁰ or more, nearly all too low, as were all 7 at attractive centres.", "barriers": "Missed. The cross-sections' own had a value for only 11, which missed by 0.02 eV on average, or as much as their size. Of the 16 classical barriers on the curves, 8 were under 0.1 eV, and the rest were 0.12 to 2.3 eV. So a high barrier or a small cross-section here doesn't show that the real capture is slow."}, "known_error": "A random sample, of 69 levels of 25 defects, was repeated in HSE06 in a cell about twice as large, at one k-point. In gaps over 2 eV the levels moved by 0.3% of the gap on average, the relaxation energies by 1.5% of their mean and the barriers by 5% of theirs. In narrower gaps those were 1.3%, 7% and 27%, the last mostly in a few cases. Cross-sections typically moved under twofold, but at worst by over 10⁵ (in Ge). By the later, fuller set of those repeats, about one in nine distances between the minima, and one in seven Huang–Rhys factors, moved by 10% or more. Searching 26 crossings in all coordinates changed their barriers by about 20% of their mean, and lowered 5 by over 0.1 eV. In a small cell, VASP's HSE06 repeated 172 sums of the two relaxation energies to 0.3% of their mean in the wider gaps, and to 0.5% in the narrower. In one more it ended in another electronic state, and was 55% higher. A barrier that rests on an extended curve is rough. Searching 61 defects again, with three times the random moves, found a lower state at 7 of their 183 stable charges (4%).", "definitions": "Q is the mass-weighted distance along the straight line from the higher charge's minimum (x = 0) to the lower's (x = 1). A charge's relaxation energy is its energy at the other's structure above its own minimum. Its phonon energy is from the cell's curvature along Q about that minimum, and its Huang–Rhys factor counts the phonons in its relaxation. A barrier on the curves is the least classical energy at which the two states meet, with the carrier at its band's edge. Tunnelling or a crossing off the line can make a real activation energy far lower, and a repulsive centre's field adds to it. Marcus's is (released − λ)²/4λ, for the mean relaxation energy λ, where the two are within twofold. A capture is inverted if it releases more than the final charge's relaxation energy. Light's energies are vertical ones, between the level and that band's edge. They're given where they lie in the gap and both charges keep the carrier on the defect, and don't show that it glows. A width is at half height, for a Gaussian. It takes one vibration along the line for all those in the cell, and so is narrower than they would give wherever soft and stiff ones both take part. A cross-section is for direct capture by many phonons alone, into one final structure, and is the coefficient over √(3kT/m), with the density-of-states mass. It leaves out capture through excited or hydrogen-like states, other vibrations, Auger capture and light, so a real one can be far larger. The carrier is taken to be in its band, though many oxides trap holes by themselves. A host's atom between the sites, with an empty site beside it, has sometimes just swung aside by about 1 Å, with its bonds whole. A small v is a vacancy.", "notes_with_values_in_HSE06_unless_they_name_another_method": ["In this host HSE06 traps a hole with no defect, about 0.11 eV from its band's edge. So a defect binds one only by as much as its level is deeper than that.", "Some of these results are doubtful; see the notes after them."], "band_gap_eV": {"HSE06": 5.72, "DD-r²SCAN": 6.58, "HISS": 6.58, "r²SCAN": 4.59}, "level_above_valence_band_eV": {"HSE06": 5.33, "DD-r²SCAN": 5.84, "HISS": 6.09, "r²SCAN": 4.48}, "distance_between_the_minima_u½Å": {"HSE06": 2.94, "DD-r²SCAN": 3.01, "HISS": 3.08, "r²SCAN": 2.86}, "longest_move_of_an_atom_Å": {"HSE06": 0.23, "DD-r²SCAN": 0.23, "HISS": 0.24, "r²SCAN": 0.22}, "part_of_each_relaxation_energy_from_ions_beyond_the_cell_eV": 0.28, "states": [{"charge": -1, "net_spin_μB": 0, "structure_in_HSE06": "One Ba lies on a 7-fold site of Hf, with 7 O at 2.34 to 2.60 Å. One Cu lies between the sites, with 3 O at 1.86 to 1.98 Å and 4 Hf at 2.61 to 2.84 Å. Those two atoms are 3.13 Å apart.", "relaxation_energy_eV": {"HSE06": 1.29, "DD-r²SCAN": 1.36, "HISS": 1.41, "r²SCAN": 1.21}, "phonon_energy_meV": {"HSE06": 33, "DD-r²SCAN": 34, "HISS": 34, "r²SCAN": 33}, "Huang_Rhys_factor": {"HSE06": 34.0, "DD-r²SCAN": 36.0, "HISS": 37.0, "r²SCAN": 31.0}}, {"charge": -2, "net_spin_μB": 1, "structure_in_HSE06": "One Ba lies on a 7-fold site of Hf, with 7 O at 2.35 to 2.60 Å and 1 Cu at 3.03 Å. One Cu lies between the sites, with 3 O at 1.93 to 2.24 Å and 4 Hf at 2.61 to 2.75 Å. Those two atoms are 3.03 Å apart.", "relaxation_is_a_rough_one_from_an_extended_curve_in": "HSE06, DD-r²SCAN, HISS and r²SCAN", "relaxation_energy_eV": {"HSE06": 1.02, "DD-r²SCAN": 1.11, "HISS": 1.15, "r²SCAN": 0.97}, "phonon_energy_meV": {"HSE06": 29, "DD-r²SCAN": 30, "HISS": 30, "r²SCAN": 27}, "Huang_Rhys_factor": {"HSE06": 29.0, "DD-r²SCAN": 31.0, "HISS": 33.0, "r²SCAN": 28.0}}], "electron_capture": {"reaction": "Ba_Hf–Cu_i(-1) + e⁻ → Ba_Hf–Cu_i(-2)", "centre": "repulsive", "energy_released_eV": {"HSE06": 0.39, "DD-r²SCAN": 0.74, "HISS": 0.48, "r²SCAN": 0.1}, "barrier_rests_on_an_extended_curve_in": "DD-r²SCAN and r²SCAN", "barrier_on_the_curves_eV": {"DD-r²SCAN": 0.04}, "Marcus's_barrier_eV": {"HSE06": 0.12, "DD-r²SCAN": 0.05, "HISS": 0.12, "r²SCAN": 0.23}, "absorbed_light_that_frees_the_carrier_eV": {"HSE06": 1.68, "DD-r²SCAN": 2.1, "HISS": 1.89, "r²SCAN": 1.32}, "direct_multiphonon_cross_section_at_300_K_cm²": {"HSE06": 1e-17, "DD-r²SCAN": 2.3e-16, "HISS": 1.1e-17, "r²SCAN": 1.8e-19}, "its_range_among_the_hybrids_in_decades": 1.4, "in_HSE06": {"coupling_eV_per_u½Å": 0.064, "coupling_taken_at": "Ba_Hf–Cu_i(-2)", "Sommerfeld_factor_at_300_K": 0.009, "coefficient_at_300_K_cm³_per_s": 9.7e-11, "cross_section_cm²": {"150 K": 4.5e-19, "450 K": 4.8e-17}, "its_activation_energy_near_300_K_eV": 0.11}}, "hole_capture": {"reaction": "Ba_Hf–Cu_i(-2) + h⁺ → Ba_Hf–Cu_i(-1)", "centre": "attractive", "energy_released_eV": {"HSE06": 5.33, "DD-r²SCAN": 5.84, "HISS": 6.09, "r²SCAN": 4.48}, "barrier_on_the_curves_eV": {"HSE06": "over 2.5", "DD-r²SCAN": "over 2.5", "HISS": "over 2.5", "r²SCAN": "over 2.5"}, "Marcus's_barrier_eV": {"HSE06": "over 2.5", "DD-r²SCAN": "over 2.5", "HISS": "over 2.5", "r²SCAN": "over 2.5"}, "emitted_light_eV": {"HSE06": 4.04, "DD-r²SCAN": 4.48, "HISS": 4.68, "r²SCAN": 3.27}, "its_width_at_0_K_eV": {"HSE06": 0.55, "DD-r²SCAN": 0.56, "HISS": 0.57, "r²SCAN": 0.54}, "doubts_on_the_cross_section": "In HSE06 the capture releases over three times its relaxation energy, where one vibration gives far too little, and other routes usually take over. An attractive centre often captures much faster through its hydrogen-like states.", "direct_multiphonon_cross_section_at_300_K_cm²": {"HSE06": "under 1e-24", "DD-r²SCAN": "under 1e-24", "HISS": "under 1e-24", "r²SCAN": "under 1e-24"}, "in_HSE06": {"coupling_eV_per_u½Å": 0.017, "coupling_taken_at": "Ba_Hf–Cu_i(-2)", "Sommerfeld_factor_at_300_K": 30.0}}, "agreement_between_methods": {"the_level_lies": {"in the gap's upper half": "HSE06, DD-r²SCAN, HISS and r²SCAN"}, "the_lower_barrier_on_the_curves_is": {"the electron's": "HSE06, DD-r²SCAN, HISS and r²SCAN"}, "the_electron's_capture_is": {"not inverted": "HSE06, DD-r²SCAN, HISS and r²SCAN"}, "the_hole's_capture_is": {"inverted": "HSE06, DD-r²SCAN, HISS and r²SCAN"}, "range_of_λ_among_the_hybrids_as_percent_of_its_mean": 11}, "atoms_in_HSE06": {"orbital_that_takes_the_carrier": "By Löwdin's projections at x = 0.5 and one k-point, which can make like atoms differ, it has 16% on Hf1 (mostly d), 16% on Cu1 (mostly s), 15% on Hf4 (mostly d), 11% on Hf5 (mostly d) and 6% on O1 (mostly p), and 5% on the half of the atoms that is furthest from the defect.", "bonds_and_near_distances_that_change_most_Å_from_-1_to_-2": ["O2–Cu1 1.946 → 2.235", "Hf4–Cu1 2.835 → 2.684", "Hf6–O2 2.184 → 2.079", "Hf3–Cu1 2.767 → 2.674", "Hf2–Cu1 2.676 → 2.753", "O7–Cu1 2.442 → 2.516"], "columns": "atom | place at x = 0, in Å from the defect's middle | move to x = 1, in Å | moments at x = 0 and 1, in μB | Bader charges likewise", "nearest_atoms": ["Ba1 | 0.03 -0.22 -1.55 | -0.01 -0.01 0.02 | 0.00 0.01 | 1.54 1.53", "Cu1 | -0.03 0.22 1.55 | 0.10 -0.10 -0.07 | 0.00 0.22 | 0.60 0.28", "O1 | 0.89 -1.15 0.68 | 0.15 -0.13 -0.12 | 0.00 0.08 | -1.30 -1.30", "O2 | -1.55 1.07 2.41 | -0.09 0.11 0.04 | 0.00 0.08 | -1.37 -1.39", "O3 | 1.30 1.67 1.33 | -0.02 -0.04 0.00 | 0.00 0.00 | -1.36 -1.36", "O4 | 2.15 0.66 -1.13 | 0.01 -0.02 -0.03 | 0.00 0.00 | -1.35 -1.35", "O5 | 1.12 -2.21 -2.20 | 0.00 0.01 -0.02 | 0.00 0.00 | -1.33 -1.33", "O6 | -0.93 1.32 -3.10 | 0.00 0.00 0.01 | 0.00 0.00 | -1.39 -1.39", "O7 | -1.36 1.39 -0.13 | 0.00 0.01 -0.01 | 0.00 0.02 | -1.39 -1.39", "O8 | -1.31 -1.54 -3.25 | 0.00 0.00 0.00 | 0.00 0.00 | -1.40 -1.40", "O9 | -1.77 -1.61 -0.30 | -0.03 -0.02 -0.01 | 0.00 0.02 | -1.40 -1.40", "Hf1 | -0.99 -0.43 3.89 | -0.01 0.04 -0.08 | 0.00 0.13 | 2.71 2.64", "O10 | 0.77 0.69 4.01 | 0.01 0.01 0.00 | 0.00 0.01 | -1.37 -1.37", "Hf2 | -0.53 2.81 1.13 | -0.02 -0.03 0.03 | 0.00 0.01 | 2.71 2.72", "Hf3 | 2.61 0.06 0.73 | 0.01 -0.04 -0.03 | 0.00 0.01 | 2.73 2.70", "Hf4 | -0.54 -2.55 1.21 | 0.01 0.06 0.02 | 0.00 0.13 | 2.74 2.65", "Hf5 | -2.76 0.03 0.73 | 0.06 0.00 0.04 | 0.00 0.10 | 2.75 2.70", "Hf6 | -3.16 2.21 3.35 | -0.03 0.01 0.02 | 0.00 0.02 | 2.77 2.75"]}, "curves_in_HSE06": {"columns": "x | Q in u½Å | the cell's energy in eV above its own minimum, of Ba_Hf–Cu_i(-1) | of Ba_Hf–Cu_i(-2). Brackets mark a point that the curve leaves out, as one charge's electrons are changing their state there or before it, and a dash one that wasn't obtained.", "points": ["-1.32 | -3.89 | 2.646 | –", "-1.02 | -2.99 | 1.435 | –", "-0.70 | -2.05 | 0.627 | (1.276)", "-0.36 | -1.06 | 0.157 | (0.815)", "0.00 | 0.00 | 0.000 | (0.625)", "0.25 | 0.74 | 0.068 | 0.427", "0.50 | 1.47 | 0.264 | 0.204", "0.75 | 2.21 | 0.577 | 0.053", "1.00 | 2.94 | 1.002 | 0.000", "1.41 | 4.14 | 1.924 | 0.151", "1.81 | 5.33 | 3.098 | 0.607", "2.23 | 6.55 | 4.568 | 1.405", "2.66 | 7.81 | 6.387 | 2.603"]}, "host_crystal": {"primitive_cell_Å": ["5.1136 0.0000 -0.0068", "0.0000 5.1816 0.0000", "-0.8647 0.0000 5.2237"], "supercell_matrix": [[-1, 2, -1], [1, 2, 1], [2, -1, -1]], "nearest_image_Å": 12.4, "means_over_directions_in_r²SCAN": {"optical_permittivity": 4.55, "static_permittivity": 17.6, "mean_longitudinal_optical_phonon_meV": 83}, "masses_of_one_band_and_valley_in_HSE06": {"electron": {"density_of_states": 1.6, "harmonic_mean": 1.3}, "hole": {"density_of_states": 3.1, "harmonic_mean": 2.7}}}, "notes_on_the_results": {"notes_with_values_in_HSE06_unless_they_name_another_method": ["This Ba_Hf–Cu_i(-1) lies 0.08 eV above the lowest that was found at that charge, and so is metastable. The level between the two charges' lowest states is at 5.41 eV from the valence band's edge.", "Ba_Hf–Cu_i(-2) is never the lowest charge (a negative U), by at least 0.22 eV: -1 and -3 are equal at 5.19 eV from the valence band's edge."]}, "run_times": ["HSE06 relaxation and search for lower electronic states in our DFT code, 4 runs (145 atoms): 34 to 49 s each on one H100.", "HSE06 in our DFT code: both charges' relaxations, the points of both curves, and the searches for lower electronic states (145 atoms): 273 s on one H100.", "HSE06 relaxation of the perfect supercell, and band edges in the primitive cell, in our DFT code (144 atoms): 19 s on one H200.", "HSE06 electron–phonon couplings with the band edges in our DFT code (145 atoms): 112 s on one H100.", "DD-r²SCAN in our DFT code: both charges' relaxations, the points of both curves, and the searches for lower electronic states (145 atoms): 317 s on one H100.", "DD-r²SCAN relaxation of the perfect supercell, and band edges in the primitive cell, in our DFT code (144 atoms): 17 s on one H200.", "HISS in our DFT code: both charges' relaxations, the points of both curves, and the searches for lower electronic states (145 atoms): 302 s on one H100.", "HISS relaxation of the perfect supercell, and band edges in the primitive cell, in our DFT code (144 atoms): 49 s on one H200.", "r²SCAN in our DFT code: both charges' relaxations, the points of both curves, and the searches for lower electronic states (145 atoms): 1,365 s on 32 vCPUs (AMD EPYC 9755).", "r²SCAN relaxation of the perfect supercell, and band edges in the primitive cell, in our DFT code (144 atoms): 20 s on 32 vCPUs (AMD EPYC)."]}